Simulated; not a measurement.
{"formula": "YFeW2O8", "space_group": "P-1", "property": "dielectric response", "method": {"name": "r²SCAN+U (U = 2.5 eV on Fe and 3 eV on W) finite displacements for the vibrations and the Born charges, by forces and Berry phases, and HSE06 perturbation theory for the electronic permittivity, at 0 K, in its magnetic order", "program": "dft", "known_error": "In our tests of this method on magnetic insulators in which HSE06 gave a value, most of them with a U, the electronic permittivity was typically 5% from the measured one (12 crystals, whose mean errors reached 10%), and the static one typically 7% (15, many measured at room temperature, whose mean errors reached 21%), but no tested crystal had a moment on a 4d or 5d metal."}, "notes": ["Perturbation theory here doesn't take r²SCAN with spin, so the electronic permittivity is HSE06's, on the same structure.", "The indices and the reflectance, at normal incidence, hold well below the gap and above the vibrations, and the polarisability is by Clausius and Mossotti's relation. A single permittivity is a mean over directions, and the single index and the reflectance follow from the mean electronic permittivity. The principal indices are listed lowest first, and the birefringence is their spread.", "Tensors have x along a and y in the plane of a and b, and a Born tensor is that of the atom at its site's listed position, with a row for each direction of the field. An element's sites are numbered in the structure's order.", "The listed frequencies are harmonic, at Γ and transverse, with each degenerate set given once. Stability away from Γ wasn't calculated.", "The values leave out spin–orbit coupling.", "The remaining notes are on the crystal's structure and ground state.", "The gap in r²SCAN+U may be too narrow, but a U on Mo or W can also open a gap in a crystal that is really a metal.", "The magnetic orders were compared without spin–orbit coupling, which is strong on W, and can change which is lowest.", "r²SCAN+U can choose the wrong magnetic order, or give one to a crystal that really has none."], "caution": "Some of these results are doubtful; see the notes after them.", "structure": {"cell": {"a": 5.047, "b": 5.713, "c": 10.049, "alpha": 90.96, "beta": 84.73, "gamma": 88.66}, "sites": [["Y", "2i", 0.229, 0.2067, 0.2613], ["Fe", "2i", 0.2507, 0.2018, 0.7348], ["W", "2i", 0.2456, 0.6812, 0.4898], ["W", "2i", 0.2497, 0.6807, 0.0063], ["O", "2i", 0.0237, 0.4429, 0.6217], ["O", "2i", 0.0447, 0.3905, 0.0951], ["O", "2i", 0.0811, 0.8706, 0.1331], ["O", "2i", 0.1275, 0.9134, 0.6157], ["O", "2i", 0.3998, 0.8778, 0.8884], ["O", "2i", 0.3913, 0.8725, 0.3526], ["O", "2i", 0.4548, 0.3865, 0.4036], ["O", "2i", 0.4667, 0.4089, 0.891]], "relaxed_in": "r²SCAN+U (U = 2.5 eV on Fe and 3 eV on W)", "starting_structure": "a calculated one from the Materials Project"}, "values": {"static_permittivity": 20.8, "electronic_permittivity": 4.94, "ionic_permittivity": 15.9, "refractive_index": 2.22, "principal_refractive_indices": [2.123, 2.211, 2.327], "birefringence": 0.205, "reflectance_below_the_gap": 0.144, "electronic_polarisability_Å3_per_formula_unit": 19.5, "static_permittivity_tensor": [[21.8, 0.4, -5.7], [0.4, 16.7, -1.3], [-5.7, -1.3, 24.0]], "electronic_permittivity_tensor": [[5.18, 0.02, -0.27], [0.02, 4.54, 0.12], [-0.27, 0.12, 5.1]], "born_charges_e": [{"site": "Y", "mean": 4.38, "tensor": [[4.04, 0.1, -0.05], [0, 3.95, -0.03], [-0.08, -0.19, 5.14]]}, {"site": "Fe", "mean": 2.75, "tensor": [[2.85, -0.13, -0.29], [-0.02, 2.21, 0.15], [-0.26, -0.03, 3.2]]}, {"site": "W1", "mean": 5.5, "tensor": [[5.93, 0.02, -0.7], [0.07, 5.28, -0.03], [-0.61, 0.17, 5.29]]}, {"site": "W2", "mean": 6.17, "tensor": [[7.25, -0.16, -0.57], [-0.22, 5.61, 0.29], [-0.26, 0.06, 5.65]]}, {"site": "O1", "mean": -2.32, "tensor": [[-2.8, -0.82, -0.54], [-0.59, -2.07, 0.07], [-0.35, 0.27, -2.09]]}, {"site": "O2", "mean": -2.47, "tensor": [[-3.29, -0.76, -0.95], [-0.61, -1.93, 0.36], [-1.01, 0.47, -2.2]]}, {"site": "O3", "mean": -2.3, "tensor": [[-1.83, 0.39, 1.12], [0.53, -2.19, -1.42], [0.98, -1.29, -2.88]]}, {"site": "O4", "mean": -2.36, "tensor": [[-1.94, 0.61, 1.27], [0.3, -2.46, -1.23], [0.85, -1.08, -2.69]]}, {"site": "O5", "mean": -2.15, "tensor": [[-1.8, -0.45, 1.15], [-0.51, -2.08, 1.22], [1.09, 1.13, -2.57]]}, {"site": "O6", "mean": -2.45, "tensor": [[-2.05, -0.31, 1.07], [-0.29, -2.48, 1.29], [0.82, 1.23, -2.81]]}, {"site": "O7", "mean": -2.44, "tensor": [[-3.28, 0.42, -0.95], [0.55, -2.01, -0.37], [-0.56, -0.5, -2.04]]}, {"site": "O8", "mean": -2.3, "tensor": [[-3.08, 1.1, -0.56], [0.78, -1.83, -0.29], [-0.6, -0.24, -1.99]]}], "infrared_active_frequencies_cm-1": [45, 69, 113, 131, 133, 146, 166, 188, 201, 214, 238, 257, 270, 276, 292, 297, 336, 346, 367, 415, 423, 440, 449, 473, 509, 528, 579, 595, 657, 687, 778, 861, 877], "permittivity_that_each_adds": [1.62, 0.22, 2.69, 0.42, 0.11, 1.89, 0.55, 0.23, 0.2, 0.95, 0.15, 1.32, 0.47, 0.16, 0.65, 0.11, 0.31, 0.23, 0.77, 0.14, 0.21, 0.05, 0.19, 0.2, 0.2, 0.59, 0.31, 0.24, 0.21, 0.41, 0.03, 0.04, 0.05], "other_optical_frequencies_cm-1": [83, 98, 107, 116, 125, 142, 146, 173, 185, 204, 206, 220, 230, 238, 253, 270, 287, 299, 304, 333, 361, 408, 415, 475, 484, 509, 517, 541, 569, 590, 655, 693, 711, 772, 792, 888], "highest_polar_longitudinal_frequency_cm-1": 907}, "ground_state": {"method": "r²SCAN+U", "program": "dft", "energy_above_hull_meV_per_atom": 32, "magnetic_order": "antiferromagnetic"}, "notes_on_the_results": {"notes": ["Of the 15.9 that the ions add to the mean permittivity, 2.69 comes from the vibration at 113 cm⁻¹ (kinetic energy 56% Fe, 27% W and 15% O), 1.89 from that at 146 cm⁻¹ (47% O, 25% Fe and 20% W) and 1.62 from that at 45 cm⁻¹ (60% W and 27% O). The polar vibrations' mean frequency, weighted by what each adds and taken over inverse squares, is 111 cm⁻¹.", "The lowest optical vibration's kinetic energy is 60% W and 27% O, and the highest one's 96% O.", "Where the gap without exact exchange is narrow or closed, as it is here, HSE06's electronic permittivity can be far off.", "The structure's symmetry forbids piezoelectricity.", "For comparison, the crystal was relaxed again and calculated wholly in PBEsol, with a U of 3.5 eV on Fe and 6.2 eV on W. Its volume there is 0.7% smaller. Its gap on the k-mesh is then 1.41 eV. That gives a mean electronic permittivity of 5.22 and a static one of 22.2, with the lowest vibration at 42 cm⁻¹. That relaxation, and any run in PBEsol with phonons or Berry phases, count in this record's times, but not in its values.", "The remaining notes are on the crystal's structure and ground state.", "A U works against bonds between atoms of Mo or W, and favours moments in their place. In this crystal, atoms of Mo or W have moments, and their polyhedra share edges or faces. Not all such neighbours really bond. But if these do, their moments, their couplings and the gap may be false, and a form with shorter bonds may be more stable. An oxide may also seem much more stable than it is: of 36 with such moments, the U lowered the energy above the hull in 28, and by over 100 meV per atom in 11."]}, "run_times": {"this_property": ["r²SCAN+U finite-difference Γ-point phonons with their ground state (48 atoms, 48 k-points, spin-polarised): 2.0 h on 16 vCPUs (AMD EPYC).", "r²SCAN+U single point with Berry-phase polarisation, 24 runs (48 atoms, 112 k-points, spin-polarised): 6 to 13 s each on one H100 GPU, summing to 4.5 min.", "r²SCAN+U single point with Berry-phase polarisation, 49 runs (48 atoms, 112 k-points, spin-polarised): 2.3 to 12 min each on 16 vCPUs, summing to 3.4 h.", "HSE06 single point (48 atoms, 16 k-points, spin-polarised): 86 min on 16 vCPUs (AMD EPYC).", "HSE06 DFPT permittivity and Born charges with their ground state (48 atoms, 16 k-points, further k-points of its own for the field's response, spin-polarised): 41 min on 32 vCPUs (AMD EPYC).", "PBEsol+U single point, 3 runs (48 atoms, spin-polarised): from 14 s (16 k-points) to 75 s (80 k-points) on 16 vCPUs, summing to 1.8 min.", "PBEsol+U search for the lowest filling of the orbitals (48 atoms, 8 k-points, spin-polarised, light settings): 4.3 min on 16 vCPUs (Intel Xeon).", "PBEsol+U relaxation (48 atoms, 16 k-points, spin-polarised, 13 steps): 54 s on 16 vCPUs (AMD EPYC).", "PBEsol+U single point with band energies, 2 runs (48 atoms, 80 k-points, spin-polarised): 58 s (bands at 82 k-points) and 66 s (bands at 45 k-points) on 16 vCPUs.", "PBEsol+U DFPT Γ-point phonons, permittivity and Born charges with their ground state (48 atoms, 48 k-points, 64-point k-mesh for the field's response in a reduced basis, spin-polarised): 7.2 h on 32 vCPUs (AMD EPYC).", "Together these used 364 vCPU-hours and 4.5 min of an H100."]}}